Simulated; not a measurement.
{"material": "amorphous Ta₀.₈Mg₀.₂O₂.₂ on SiGe₃", "family": "amorphous insulators on silicon, germanium and other cubic channels", "design": {"channel": "SiGe3", "host": "Ta", "guest": "Mg", "share": 0.2, "nitrogen": 0}, "what": "one periodic stack of amorphous Ta₀.₈Mg₀.₂O₂.₂ and SiGe₃(001), with two interfaces", "formula": "Mg8Ta32Ge64O104Si24", "method": "A stack is periodic, with two abrupt interfaces on SiGe₃(001), and has no native oxide, interlayer, hydrogen or fixed charge. The insulator has just enough extra anions to take the electrons of the faces' cut bonds. The channel is an unstrained, ordered cell of eight atoms, and not a random alloy. The insulator was melted and quenched between the faces by the learned potential PET-MAD, with every mass set to 25 u, under restraints that keep the channel whole, its back bonds free of anions, the anions apart and the film unpolarised. Then r²SCAN relaxed it for up to about eight steps at one k-point, with the channel's inner planes held, and lined up the two sides by the potentials at their atoms. The insulator's edges are medians over 6 cells of the glass alone, which PET-MAD quenched and r²SCAN relaxed. They are from PBE0 with 1/ε∞ of exact exchange, in one snapshot of PET-MAD's zero-point and 300 K vibrations. The channel's edges are HSE06's at r²SCAN's lattice, with the valence edge raised as spin–orbit coupling raises r²SCAN's. The code is our DFT code, but for the channel's lattice and spin–orbit shift and the glass's ε∞, which are VASP's.", "check_against_measurements": {"summary": "This method failed its check, against internal photoemission from one group on 12 channels and photoemission from seven groups on silicon. Between channels, a change in the insulator's conduction edge over the channel's valence edge was 0.68 eV off (root mean square), where 0.5 was allowed and predicting no change gives 0.70. A change of insulator was 0.69 eV off for electrons, against 0.64, and 0.87 for holes, against 0.92. Without silica, both were about twice as far off as predicting no change. Against internal photoemission, the conduction edges of insulators other than silica lay 0.5 eV too low on silicon, on average, and 0.5 eV too high on germanium. Barriers for holes were 0.7 eV too high on average, and Al₂O₃'s and HfO₂'s on silicon 0.9 to 2.3 eV too high. Nine of the alloy channels weren't compared, SiGe among them. The channel's gap, which the barrier for electrons subtracts, is unchecked, as are the density, the permittivity and the bonds.", "properties": {}}, "caveats": ["The potential feels no long-range field, and it sets where the ions near the interface end up, and so the interface's dipole. Melting eight pairs again in r²SCAN moved their mean barriers by up to 0.7 eV, and the standard errors leave that out.", "A stack has a gap if r²SCAN gives it over 0.3 eV at its one k-point. The others are averaged in, and the mean is unsound if they are the majority.", "By our own rule, a cell is partly crystallised if its cations' strongest Bragg peak is over half a perfect crystal's. Glassy ones have 0.15 to 0.4 of it, and some lie between.", "The hybrid's gaps of these glasses can miss those of real films by about 2 eV either way. Silica's is 9.9 eV against a measured 8.9 (Afanas'ev and Stesmans, 2000)."], "this_stack": {"electron_barrier_ev": 1.823, "hole_barrier_ev": 3.271, "r2scan_gap_at_one_k_point_ev": 0.747}, "mean_of_all_stacks": {"electron_barrier_ev": 1.416, "hole_barrier_ev": 3.678, "percent_with_a_gap": 90.0}, "partly_crystallised": false, "strongest_bragg_peak_of_the_cations": 0.175, "mean_atom_of_the_channel_faces": {"bonds_to_insulator_anions": 2.062, "bonds_to_insulator_cations": 0.0, "bonds_along_the_face": 0.0, "share_with_under_four_bonds": 0.0}, "largest_force_left_ev_angstrom": 0.091, "quench_ps": 13.8, "structure_from_learned_potential": {"lattice_angstrom": [[11.229, 0.0, 0.0], [0.0, 11.229, 0.0], [0.0, 0.0, 33.449]], "sites_fractional": [["Ge", 0.9645, 0.9542, 0.4211], ["Ge", 0.2376, 0.2295, 0.4292], ["Ge", 0.9765, 0.4699, 0.4272], ["Ge", 0.2835, 0.7978, 0.4258], ["Ge", 0.5631, 0.0482, 0.4159], ["Ge", 0.766, 0.2683, 0.4084], ["Ge", 0.5631, 0.5469, 0.422], ["Ge", 0.7609, 0.7531, 0.4062], ["Ge", 0.3787, 0.1253, 0.3817], ["Ge", 0.3858, 0.6369, 0.3854], ["Ge", 0.8879, 0.1193, 0.3766], ["Ge", 0.8873, 0.6085, 0.375], ["Si", 0.1341, 0.3816, 0.3839], ["Si", 0.1275, 0.8727, 0.38], ["Si", 0.6315, 0.3932, 0.3735], ["Si", 0.6382, 0.8906, 0.3718], ["Si", 0.2502, 0.9991, 0.3383], ["Si", 0.2548, 0.5063, 0.3411], ["Si", 0.7593, 0.0087, 0.333], ["Si", 0.7546, 0.5045, 0.3327], ["Ge", 0.0148, 0.256, 0.3381], ["Ge", 0.0065, 0.749, 0.3367], ["Ge", 0.4988, 0.2574, 0.3375], ["Ge", 0.5026, 0.7573, 0.3371], ["Ge", 0.1264, 0.1236, 0.2937], ["Ge", 0.3736, 0.3764, 0.2937], ["Ge", 0.1264, 0.6236, 0.2937], ["Ge", 0.3736, 0.8764, 0.2937], ["Ge", 0.6264, 0.1236, 0.2937], ["Ge", 0.8736, 0.3764, 0.2937], ["Ge", 0.6264, 0.6236, 0.2937], ["Ge", 0.8736, 0.8764, 0.2937], ["Ge", 0.0014, 0.9986, 0.2508], ["Ge", 0.2486, 0.2514, 0.2508], ["Ge", 0.0014, 0.4986, 0.2508], ["Ge", 0.2486, 0.7514, 0.2508], ["Ge", 0.5014, 0.9986, 0.2508], ["Ge", 0.7486, 0.2514, 0.2508], ["Ge", 0.5014, 0.4986, 0.2508], ["Ge", 0.7486, 0.7514, 0.2508], ["Ge", 0.3736, 0.1236, 0.2089], ["Ge", 0.3736, 0.6236, 0.2089], ["Ge", 0.8736, 0.1236, 0.2089], ["Ge", 0.8736, 0.6236, 0.2089], ["Si", 0.1264, 0.3764, 0.2089], ["Si", 0.1264, 0.8764, 0.2089], ["Si", 0.6264, 0.3764, 0.2089], ["Si", 0.6264, 0.8764, 0.2089], ["Si", 0.2486, 0.9986, 0.1679], ["Si", 0.2486, 0.4986, 0.1679], ["Si", 0.7486, 0.9986, 0.1679], ["Si", 0.7486, 0.4986, 0.1679], ["Ge", 0.0014, 0.2514, 0.1678], ["Ge", 0.0014, 0.7514, 0.1678], ["Ge", 0.5014, 0.2514, 0.1678], ["Ge", 0.5014, 0.7514, 0.1678], ["Ge", 0.1264, 0.1236, 0.1259], ["Ge", 0.3736, 0.3764, 0.1259], ["Ge", 0.1264, 0.6236, 0.1259], ["Ge", 0.3736, 0.8764, 0.1259], ["Ge", 0.6264, 0.1236, 0.1259], ["Ge", 0.8736, 0.3764, 0.1259], ["Ge", 0.6264, 0.6236, 0.1259], ["Ge", 0.8736, 0.8764, 0.1259], ["Ge", 0.012, 0.9884, 0.0836], ["Ge", 0.2464, 0.2507, 0.0833], ["Ge", 0.0058, 0.5004, 0.0831], ["Ge", 0.2502, 0.7464, 0.0802], ["Ge", 0.502, 0.0012, 0.0814], ["Ge", 0.748, 0.2453, 0.0837], ["Ge", 0.4965, 0.5045, 0.0811], ["Ge", 0.7418, 0.7563, 0.0806], ["Ge", 0.3609, 0.1167, 0.041], ["Ge", 0.3593, 0.6124, 0.0348], ["Ge", 0.8776, 0.109, 0.047], ["Ge", 0.8719, 0.6207, 0.043], ["Si", 0.1322, 0.3787, 0.0408], ["Si", 0.1273, 0.8696, 0.0363], ["Si", 0.6214, 0.3703, 0.043], ["Si", 0.626, 0.8911, 0.0349], ["Si", 0.2616, 0.9807, 0.9944], ["Si", 0.2416, 0.4619, 0.9858], ["Si", 0.7825, 0.9963, 0.9966], ["Si", 0.7761, 0.462, 0.0089], ["Ge", 0.9871, 0.2515, 0.0081], ["Ge", 0.9666, 0.7652, 0.9969], ["Ge", 0.4676, 0.2685, 0.0019], ["Ge", 0.4727, 0.7751, 0.9969], ["O", 0.007, 0.9414, 0.9193], ["O", 0.6669, 0.3121, 0.8224], ["Ta", 0.7592, 0.5044, 0.9117], ["O", 0.4148, 0.7407, 0.6305], ["O", 0.7258, 0.7742, 0.6285], ["O", 0.1683, 0.8724, 0.7252], ["Mg", 0.9233, 0.9991, 0.8262], ["O", 0.4456, 0.5131, 0.7339], ["O", 0.8539, 0.4607, 0.6194], ["Mg", 0.3611, 0.8516, 0.9102], ["O", 0.1322, 0.497, 0.8877], ["O", 0.1046, 0.7496, 0.5433], ["Ta", 0.4102, 0.3376, 0.6497], ["O", 0.6039, 0.8736, 0.6881], ["O", 0.9972, 0.1979, 0.9576], ["O", 0.2309, 0.8796, 0.5857], ["O", 0.033, 0.135, 0.5394], ["Ta", 0.4579, 0.7448, 0.8167], ["O", 0.4473, 0.3355, 0.8845], ["O", 0.8362, 0.6277, 0.6636], ["O", 0.229, 0.3309, 0.6477], ["Ta", 0.7469, 0.2042, 0.7673], ["O", 0.3834, 0.3984, 0.9776], ["O", 0.7868, 0.4372, 0.706], ["O", 0.3745, 0.2505, 0.6976], ["Mg", 0.6516, 0.1498, 0.4976], ["O", 0.4931, 0.1094, 0.5299], ["Ta", 0.09, 0.7261, 0.7033], ["O", 0.8553, 0.3633, 0.4388], ["Ta", 0.9125, 0.4677, 0.6725], ["O", 0.3923, 0.8939, 0.8335], ["O", 0.0053, 0.7017, 0.8669], ["O", 0.5243, 0.7325, 0.949], ["O", 0.7633, 0.6788, 0.9056], ["O", 0.8435, 0.1697, 0.7206], ["Ta", 0.0449, 0.8027, 0.5927], ["Ta", 0.2308, 0.9506, 0.8313], ["O", 0.0271, 0.5436, 0.4666], ["Ta", 0.8677, 0.0828, 0.5716], ["Ta", 0.5878, 0.9096, 0.7452], ["O", 0.594, 0.8842, 0.8908], ["O", 0.484, 0.9745, 0.6095], ["Ta", 0.6679, 0.9868, 0.8535], ["O", 0.5965, 0.5293, 0.8989], ["O", 0.4326, 0.0118, 0.7287], ["O", 0.8012, 0.106, 0.5232], ["O", 0.0438, 0.567, 0.6868], ["O", 0.5358, 0.1155, 0.8544], ["Ta", 0.1032, 0.0627, 0.9079], ["Ta", 0.6267, 0.4638, 0.5232], ["Ta", 0.8024, 0.1149, 0.6688], ["O", 0.2153, 0.2197, 0.8954], ["O", 0.8081, 0.4817, 0.857], ["O", 0.2563, 0.9847, 0.889], ["O", 0.958, 0.941, 0.5831], ["O", 0.2534, 0.7372, 0.4745], ["O", 0.6908, 0.327, 0.9164], ["Ta", 0.3375, 0.2902, 0.9238], ["Ta", 0.0255, 0.7157, 0.809], ["O", 0.181, 0.58, 0.9668], ["O", 0.9327, 0.7741, 0.7083], ["O", 0.5547, 0.0106, 0.4672], ["O", 0.8628, 0.3322, 0.7804], ["O", 0.4185, 0.8723, 0.5251], ["O", 0.093, 0.1806, 0.4459], ["Ta", 0.8403, 0.2187, 0.9242], ["Mg", 0.6433, 0.9274, 0.6324], ["O", 0.8538, 0.8491, 0.4351], ["O", 0.6225, 0.302, 0.7422], ["O", 0.1768, 0.8004, 0.8215], ["O", 0.6121, 0.9199, 0.8062], ["Ta", 0.7601, 0.7706, 0.6905], ["O", 0.1214, 0.6563, 0.7613], ["O", 0.2882, 0.1558, 0.4793], ["O", 0.8137, 0.9522, 0.6701], ["O", 0.6586, 0.3076, 0.5259], ["O", 0.8585, 0.3466, 0.9983], ["O", 0.3489, 0.6251, 0.799], ["O", 0.8979, 0.3877, 0.921], ["Ta", 0.2931, 0.5712, 0.7469], ["Ta", 0.7997, 0.4721, 0.8019], ["O", 0.8854, 0.1748, 0.6223], ["O", 0.6575, 0.6688, 0.4356], ["O", 0.6525, 0.6356, 0.7035], ["Ta", 0.6124, 0.48, 0.7201], ["O", 0.365, 0.4945, 0.6275], ["O", 0.1963, 0.3623, 0.951], ["O", 0.6418, 0.0745, 0.747], ["O", 0.5519, 0.4034, 0.6721], ["O", 0.7711, 0.0983, 0.9619], ["O", 0.5647, 0.485, 0.471], ["O", 0.6635, 0.5182, 0.7753], ["O", 0.0835, 0.0315, 0.8475], ["O", 0.7859, 0.0952, 0.8085], ["Mg", 0.0694, 0.3452, 0.9069], ["O", 0.6056, 0.587, 0.6141], ["O", 0.0116, 0.9763, 0.4717], ["O", 0.7358, 0.5261, 0.9684], ["O", 0.9677, 0.182, 0.8885], ["O", 0.7163, 0.0394, 0.5928], ["Ta", 0.3503, 0.8926, 0.6247], ["O", 0.4427, 0.192, 0.9529], ["Ta", 0.4465, 0.5997, 0.5976], ["O", 0.0158, 0.3323, 0.6868], ["O", 0.2672, 0.6629, 0.7028], ["O", 0.4935, 0.4893, 0.554], ["Ta", 0.6014, 0.2596, 0.8692], ["O", 0.1019, 0.7767, 0.6455], ["O", 0.2231, 0.7502, 0.9095], ["O", 0.165, 0.1411, 0.7143], ["Ta", 0.4024, 0.0139, 0.4956], ["O", 0.1945, 0.0556, 0.9605], ["Mg", 0.8934, 0.8082, 0.9032], ["O", 0.4622, 0.2429, 0.6107], ["O", 0.2156, 0.4206, 0.7372], ["Ta", 0.2638, 0.0068, 0.7255], ["O", 0.7323, 0.1409, 0.8846], ["O", 0.3633, 0.8892, 0.9745], ["Mg", 0.5524, 0.1203, 0.5848], ["Ta", 0.7748, 0.6167, 0.6069], ["O", 0.6069, 0.6938, 0.8356], ["O", 0.9211, 0.6958, 0.5893], ["Ta", 0.2647, 0.787, 0.5277], ["O", 0.2481, 0.0336, 0.7827], ["Ta", 0.1135, 0.0871, 0.4948], ["O", 0.3559, 0.9311, 0.4413], ["O", 0.6425, 0.1387, 0.6654], ["O", 0.8173, 0.9193, 0.8644], ["O", 0.7395, 0.5596, 0.5507], ["O", 0.979, 0.7046, 0.9476], ["O", 0.2251, 0.9669, 0.5125], ["Mg", 0.5269, 0.1695, 0.7135], ["O", 0.6623, 0.1731, 0.4361], ["O", 0.4753, 0.7892, 0.7613], ["Ta", 0.5843, 0.7024, 0.8951], ["O", 0.854, 0.8764, 0.9827], ["O", 0.2871, 0.9749, 0.6668], ["O", 0.3427, 0.6674, 0.5566], ["O", 0.9544, 0.8509, 0.7962], ["O", 0.9107, 0.5918, 0.7926], ["Ta", 0.1123, 0.6389, 0.9144], ["O", 0.7342, 0.8246, 0.7447], ["O", 0.4244, 0.7119, 0.8763], ["Ta", 0.1767, 0.3018, 0.6985]]}, "structure_after_r2scan": {"lattice_angstrom": [[11.229, 0.0, 0.0], [0.0, 11.229, 0.0], [0.0, 0.0, 33.449]], "sites_fractional": [["Ge", 0.9574, 0.95, 0.4193], ["Ge", 0.2329, 0.2215, 0.427], ["Ge", 0.9736, 0.4618, 0.4286], ["Ge", 0.2752, 0.7904, 0.4233], ["Ge", 0.5578, 0.0426, 0.4141], ["Ge", 0.76, 0.2654, 0.4084], ["Ge", 0.5586, 0.5434, 0.419], ["Ge", 0.7549, 0.7494, 0.4056], ["Ge", 0.3763, 0.1212, 0.3805], ["Ge", 0.3828, 0.6345, 0.3842], ["Ge", 0.8827, 0.1176, 0.377], ["Ge", 0.8849, 0.6047, 0.3768], ["Si", 0.1291, 0.3797, 0.3845], ["Si", 0.1217, 0.8699, 0.3795], ["Si", 0.6308, 0.3912, 0.3723], ["Si", 0.6364, 0.8878, 0.371], ["Si", 0.2472, 0.9965, 0.3375], ["Si", 0.252, 0.5029, 0.3404], ["Si", 0.7578, 0.0069, 0.3324], ["Si", 0.7549, 0.5041, 0.3324], ["Ge", 0.0129, 0.2526, 0.3381], ["Ge", 0.002, 0.7451, 0.3363], ["Ge", 0.4973, 0.2559, 0.3369], ["Ge", 0.5009, 0.7553, 0.3363], ["Ge", 0.1264, 0.1236, 0.2937], ["Ge", 0.3736, 0.3764, 0.2937], ["Ge", 0.1264, 0.6236, 0.2937], ["Ge", 0.3736, 0.8764, 0.2937], ["Ge", 0.6264, 0.1236, 0.2937], ["Ge", 0.8736, 0.3764, 0.2937], ["Ge", 0.6264, 0.6236, 0.2937], ["Ge", 0.8736, 0.8764, 0.2937], ["Ge", 0.0014, 0.9986, 0.2508], ["Ge", 0.2486, 0.2514, 0.2508], ["Ge", 0.0014, 0.4986, 0.2508], ["Ge", 0.2486, 0.7514, 0.2508], ["Ge", 0.5014, 0.9986, 0.2508], ["Ge", 0.7486, 0.2514, 0.2508], ["Ge", 0.5014, 0.4986, 0.2508], ["Ge", 0.7486, 0.7514, 0.2508], ["Ge", 0.3736, 0.1236, 0.2089], ["Ge", 0.3736, 0.6236, 0.2089], ["Ge", 0.8736, 0.1236, 0.2089], ["Ge", 0.8736, 0.6236, 0.2089], ["Si", 0.1264, 0.3764, 0.2089], ["Si", 0.1264, 0.8764, 0.2089], ["Si", 0.6264, 0.3764, 0.2089], ["Si", 0.6264, 0.8764, 0.2089], ["Si", 0.2486, 0.9986, 0.1679], ["Si", 0.2486, 0.4986, 0.1679], ["Si", 0.7486, 0.9986, 0.1679], ["Si", 0.7486, 0.4986, 0.1679], ["Ge", 0.0014, 0.2514, 0.1678], ["Ge", 0.0014, 0.7514, 0.1678], ["Ge", 0.5014, 0.2514, 0.1678], ["Ge", 0.5014, 0.7514, 0.1678], ["Ge", 0.1264, 0.1236, 0.1259], ["Ge", 0.3736, 0.3764, 0.1259], ["Ge", 0.1264, 0.6236, 0.1259], ["Ge", 0.3736, 0.8764, 0.1259], ["Ge", 0.6264, 0.1236, 0.1259], ["Ge", 0.8736, 0.3764, 0.1259], ["Ge", 0.6264, 0.6236, 0.1259], ["Ge", 0.8736, 0.8764, 0.1259], ["Ge", 0.0078, 0.9909, 0.0841], ["Ge", 0.2456, 0.2509, 0.0841], ["Ge", 0.0035, 0.5024, 0.0834], ["Ge", 0.2484, 0.7461, 0.0801], ["Ge", 0.4991, 0.0022, 0.0814], ["Ge", 0.7447, 0.2483, 0.0843], ["Ge", 0.4932, 0.5055, 0.0813], ["Ge", 0.7397, 0.7597, 0.0814], ["Ge", 0.3558, 0.1165, 0.0406], ["Ge", 0.3564, 0.6105, 0.0337], ["Ge", 0.8716, 0.1112, 0.0476], ["Ge", 0.8684, 0.6258, 0.0439], ["Si", 0.1291, 0.3769, 0.0422], ["Si", 0.1207, 0.8688, 0.0372], ["Si", 0.6185, 0.373, 0.0431], ["Si", 0.6219, 0.8905, 0.0345], ["Si", 0.2522, 0.9783, 0.9955], ["Si", 0.2374, 0.4574, 0.9881], ["Si", 0.778, 0.9961, 0.9979], ["Si", 0.7717, 0.4699, 0.0101], ["Ge", 0.9805, 0.2554, 0.0103], ["Ge", 0.9617, 0.765, 0.9968], ["Ge", 0.4658, 0.2668, 0.003], ["Ge", 0.4692, 0.7731, 0.997], ["O", 0.0025, 0.9304, 0.9181], ["O", 0.6522, 0.3267, 0.8263], ["Ta", 0.748, 0.4993, 0.9119], ["O", 0.4046, 0.7231, 0.6268], ["O", 0.7136, 0.7548, 0.6248], ["O", 0.161, 0.8508, 0.722], ["Mg", 0.9228, 0.9856, 0.8204], ["O", 0.4336, 0.4921, 0.7323], ["O", 0.8418, 0.443, 0.616], ["Mg", 0.3481, 0.8325, 0.9161], ["O", 0.1205, 0.481, 0.8904], ["O", 0.0906, 0.7393, 0.5402], ["Ta", 0.3997, 0.3183, 0.6474], ["O", 0.5925, 0.8544, 0.6857], ["O", 0.9867, 0.2054, 0.9598], ["O", 0.2189, 0.8653, 0.5833], ["O", 0.0176, 0.1281, 0.5381], ["Ta", 0.4408, 0.721, 0.8148], ["O", 0.4382, 0.3261, 0.8846], ["O", 0.822, 0.6086, 0.661], ["O", 0.2182, 0.3135, 0.6455], ["Ta", 0.7468, 0.1843, 0.7579], ["O", 0.3814, 0.3945, 0.9788], ["O", 0.7739, 0.4172, 0.7028], ["O", 0.3629, 0.2296, 0.6952], ["Mg", 0.6383, 0.1383, 0.496], ["O", 0.4841, 0.0954, 0.5286], ["Ta", 0.08, 0.706, 0.7004], ["O", 0.8484, 0.3577, 0.4397], ["Ta", 0.8991, 0.4482, 0.6695], ["O", 0.3881, 0.8827, 0.8229], ["O", 0.9967, 0.6871, 0.8662], ["O", 0.5034, 0.7403, 0.9456], ["O", 0.752, 0.6763, 0.9044], ["O", 0.8351, 0.1521, 0.7111], ["Ta", 0.0349, 0.7871, 0.5906], ["Ta", 0.2269, 0.9296, 0.8289], ["O", 0.0258, 0.5244, 0.4699], ["Ta", 0.8683, 0.0732, 0.5689], ["Ta", 0.5798, 0.8894, 0.7436], ["O", 0.6005, 0.8759, 0.8862], ["O", 0.4755, 0.956, 0.6053], ["Ta", 0.6694, 0.9819, 0.8489], ["O", 0.5844, 0.5276, 0.9016], ["O", 0.4213, 0.991, 0.7295], ["O", 0.7793, 0.0823, 0.5243], ["O", 0.0289, 0.5478, 0.6853], ["O", 0.5384, 0.1073, 0.8503], ["Ta", 0.1024, 0.0464, 0.9046], ["Ta", 0.6183, 0.4515, 0.519], ["Ta", 0.7818, 0.0934, 0.6594], ["O", 0.2126, 0.2052, 0.8986], ["O", 0.7985, 0.4809, 0.8577], ["O", 0.2543, 0.9624, 0.8863], ["O", 0.9479, 0.927, 0.5823], ["O", 0.2422, 0.7276, 0.4716], ["O", 0.6823, 0.3191, 0.9167], ["Ta", 0.333, 0.2833, 0.9257], ["Ta", 0.0167, 0.6946, 0.8082], ["O", 0.1661, 0.5698, 0.9684], ["O", 0.9238, 0.7587, 0.704], ["O", 0.5455, 0.0028, 0.4653], ["O", 0.8444, 0.3174, 0.7789], ["O", 0.4036, 0.862, 0.5231], ["O", 0.0879, 0.1729, 0.4436], ["Ta", 0.8349, 0.2111, 0.9236], ["Mg", 0.6291, 0.9042, 0.6293], ["O", 0.847, 0.8464, 0.4346], ["O", 0.6143, 0.2823, 0.741], ["O", 0.1708, 0.7793, 0.8209], ["O", 0.6174, 0.9083, 0.8025], ["Ta", 0.75, 0.753, 0.6872], ["O", 0.1109, 0.6374, 0.7592], ["O", 0.2804, 0.1481, 0.4775], ["O", 0.7997, 0.9322, 0.6671], ["O", 0.6483, 0.2954, 0.5236], ["O", 0.8622, 0.3614, 0.0023], ["O", 0.3342, 0.5998, 0.7974], ["O", 0.8864, 0.3802, 0.9211], ["Ta", 0.2788, 0.547, 0.7449], ["Ta", 0.7822, 0.4552, 0.8026], ["O", 0.8812, 0.1668, 0.6179], ["O", 0.6491, 0.6661, 0.4347], ["O", 0.6373, 0.6165, 0.6995], ["Ta", 0.6004, 0.4647, 0.7178], ["O", 0.3551, 0.4742, 0.6237], ["O", 0.1939, 0.3543, 0.9536], ["O", 0.6359, 0.0544, 0.7426], ["O", 0.5408, 0.3838, 0.67], ["O", 0.7647, 0.096, 0.9623], ["O", 0.5588, 0.4735, 0.4668], ["O", 0.6563, 0.5077, 0.7718], ["O", 0.08, 0.0173, 0.8452], ["O", 0.7847, 0.0855, 0.8026], ["Mg", 0.0625, 0.3298, 0.9125], ["O", 0.5933, 0.5685, 0.6104], ["O", 0.0014, 0.975, 0.4703], ["O", 0.7324, 0.5279, 0.9684], ["O", 0.9694, 0.1713, 0.8903], ["O", 0.7151, 0.0324, 0.5981], ["Ta", 0.3416, 0.8752, 0.6214], ["O", 0.442, 0.1874, 0.9539], ["Ta", 0.4346, 0.5809, 0.5938], ["O", 0.0041, 0.3141, 0.6835], ["O", 0.2545, 0.6361, 0.7002], ["O", 0.4828, 0.4789, 0.5486], ["Ta", 0.5928, 0.2535, 0.8698], ["O", 0.0965, 0.7561, 0.6431], ["O", 0.2135, 0.7311, 0.9102], ["O", 0.1508, 0.1182, 0.7098], ["Ta", 0.3921, 0.0036, 0.4933], ["O", 0.1882, 0.0425, 0.9585], ["Mg", 0.8874, 0.8006, 0.9002], ["O", 0.4481, 0.2248, 0.6077], ["O", 0.2025, 0.3963, 0.7355], ["Ta", 0.2525, 0.9875, 0.7234], ["O", 0.7319, 0.1365, 0.8824], ["O", 0.3534, 0.884, 0.9775], ["Mg", 0.5464, 0.105, 0.5837], ["Ta", 0.7642, 0.5982, 0.6035], ["O", 0.5917, 0.6745, 0.8342], ["O", 0.9122, 0.6791, 0.588], ["Ta", 0.2518, 0.7741, 0.5249], ["O", 0.2264, 0.0149, 0.7796], ["Ta", 0.1049, 0.0822, 0.4931], ["O", 0.3491, 0.9218, 0.4398], ["O", 0.6229, 0.1247, 0.6634], ["O", 0.8198, 0.916, 0.8607], ["O", 0.729, 0.5481, 0.5474], ["O", 0.9674, 0.6997, 0.9477], ["O", 0.2127, 0.9591, 0.5098], ["Mg", 0.5138, 0.1494, 0.7127], ["O", 0.6533, 0.1682, 0.4349], ["O", 0.4733, 0.7648, 0.7602], ["Ta", 0.5769, 0.7007, 0.893], ["O", 0.8527, 0.8789, 0.9837], ["O", 0.2857, 0.9551, 0.6649], ["O", 0.328, 0.6531, 0.5533], ["O", 0.9476, 0.8292, 0.7938], ["O", 0.9022, 0.5701, 0.7934], ["Ta", 0.0994, 0.6245, 0.9158], ["O", 0.7249, 0.8007, 0.7414], ["O", 0.4134, 0.7178, 0.8741], ["Ta", 0.1635, 0.2804, 0.6957]]}, "definitions": "The barrier for holes is the channel's valence edge less the insulator's, and that for electrons is the insulator's conduction edge less the channel's. By our own rule, the glass's valence edge passes over one filled level for every 20 anions, which in oxides usually puts it 0.2 to 0.7 eV under the highest, and with nitrogen can put it further. Its conduction edge passes over up to as many empty levels that are spread over fewer than ten atoms.", "run_times": ["r²SCAN and HSE06 on the channel's crystal in our DFT code (8 atoms): 227 s on 16 vCPUs (AMD EPYC).", "melt, quench and vibrations of the glass with PET-MAD, 6 runs (96 atoms): 1,979 to 2,067 s each on 4 vCPUs (AMD EPYC).", "r²SCAN relaxation of the glass in our DFT code, 6 runs (96 atoms): 147 to 316 s each on 16 vCPUs (AMD EPYC).", "levels of the glass in our DFT code, once with HSE06 and twice with dielectric-dependent PBE0, 6 runs (96 atoms): 260 to 437 s each on 16 vCPUs (AMD EPYC, Intel Xeon).", "melt and quench of the insulator on the channel with PET-MAD, 10 runs (232 atoms): 490 to 1,484 s each on 16 vCPUs (AMD EPYC, Intel Xeon).", "r²SCAN relaxation of the stack in our DFT code, 10 runs (232 atoms): 252 to 480 s each on 16 vCPUs (AMD EPYC, Intel Xeon)."]}